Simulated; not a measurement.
{"formula": "Sc5Ni4Zn", "space_group": "P4/mmm", "property": "relaxed structure and formation energy", "method": {"name": "r²SCAN", "program": "dft", "known_error": "On alloys and other crystals with few anions or none in our tests, it missed measured formation enthalpies by 0.05 eV per atom and volumes by 1.5% on average. Its competing phases and elements may have used any of our builds. Put on one zero, their energies agreed within 0.13 meV per atom in nine of ten, but about one magnetic run in fifty ended in another state."}, "notes": ["A learned potential took the relaxation's first steps, and DFT finished it. No distortion of lower symmetry was looked for, except any that an order of spins or orbitals brings, so the crystal may be unstable against one.", "The hull is built from a list of measured and predicted phases of these elements, in the same method. Most of those were relaxed by a learned potential and then loosely by DFT, which in a few left the potential's cell as it was.", "In our tests the cohesive energies of 22 transition metals missed by 0.4 eV per atom on average, and a compound carries its elements' errors in proportion.", "The states at the Fermi level are averaged over about 0.1 eV.", "A label such as Sc1 counts that element's sites, in the structure's order.", "The formation energy is relative to hcp Sc (ferromagnetic in r²SCAN, unlike the real metal; the moments lower that metal by about 40 meV per Sc atom), ferromagnetic fcc Ni and hcp Zn.", "Our list of phases has no other structure of this formula, so none was compared."], "values": {"formation_energy_eV_per_atom": -0.45, "energy_above_hull_meV_per_atom": 5, "cohesive_energy_eV_per_atom": 4.47, "band_gap_eV": 0.0, "states_at_fermi_level_per_eV_per_atom": 0.73, "unenhanced_sommerfeld_coefficient_mJ_per_K2_per_mol_of_atoms": 1.72, "density_g_per_cm3": 5.4, "volume_Å3_per_atom": 16.16, "magnetic_order": "none", "dimensions_of_bonding": 3, "is_polar": false, "nearest_neighbours_Å": {"Sc–Ni": 2.7, "Sc–Zn": 2.88}, "neighbours": {"Sc1": "8 Ni at 2.73 Å and 6 Sc (2 at 3.14 and 4 at 3.16 Å)", "Sc2": "8 Ni (4 at 2.73 and 4 at 2.75 Å) and 6 Sc (1 at 3.12, 1 at 3.14 and 4 at 3.16 Å)", "Sc3": "4 Ni at 2.70 Å, 4 Zn at 2.88 Å and 6 Sc (1 at 3.12, 4 at 3.16 and 1 at 3.63 Å)", "Ni1": "8 Sc at 2.73 Å and 6 Ni (1 at 3.15 and 5 at 3.16 Å)", "Ni2": "8 Sc (4 at 2.70 and 4 at 2.75 Å) and 5 Ni at 3.16 Å", "Zn": "8 Sc at 2.88 Å and 4 Zn at 3.16 Å"}, "shortest_distances_of_other_pairs_Å": {"Ni–Zn": 3.34}, "lowest_mixture_of_other_formulas": [{"formula": "ScNi", "space_group": "Pm-3m", "share_of_atoms": 0.6, "formation_energy_eV_per_atom": -0.466, "structure_is_from": "the Materials Project"}, {"formula": "Sc2NiZn", "space_group": "P4/mmm", "share_of_atoms": 0.4, "formation_energy_eV_per_atom": -0.438, "structure_is_from": "Alexandria"}], "energy_above_that_mixture_meV_per_atom": 5}, "structure": {"cell": {"a": 3.163, "c": 16.146}, "sites": [["Sc", "1a", 0, 0, 0], ["Sc", "2g", 0, 0, 0.1943], ["Sc", "2g", 0, 0, 0.3875], ["Ni", "2h", 0.5, 0.5, 0.0975], ["Ni", "2h", 0.5, 0.5, 0.2933], ["Zn", "1d", 0.5, 0.5, 0.5]], "relaxed_in": "r²SCAN", "before_relaxation": {"source": "a calculated one from the Alexandria database", "space_group": "P4/mmm", "cell": {"a": 3.176, "c": 16.386}, "sites": [["Sc", "1a", 0, 0, 0], ["Sc", "2g", 0, 0, 0.194], ["Sc", "2g", 0, 0, 0.3862], ["Ni", "2h", 0.5, 0.5, 0.0974], ["Ni", "2h", 0.5, 0.5, 0.2933], ["Zn", "1d", 0.5, 0.5, 0.5]]}}, "notes_on_the_results": {"notes": ["The relaxed crystal is itself among the listed phases, one from Alexandria.", "No lower state came from starting with parallel or opposed spins."]}, "run_times": {"relaxation_and_ground_state": ["The learned potential PET-OMat, first guess at the structure, which DFT may not use (10 atoms): 10 s on 4 vCPUs (AMD EPYC).", "r²SCAN single point, 9 runs (10 atoms): from 11 s (256 k-points, light settings) to 26 s (256 k-points, spin-polarised, light settings) on 4 vCPUs (AMD EPYC), summing to 3.0 min.", "r²SCAN single point, 2 runs (20 atoms, 128 k-points, spin-polarised, light settings): 14 s each on 16 vCPUs (AMD EPYC).", "r²SCAN relaxation, 2 runs (10 atoms, 5 steps): 10 s (288 k-points) and 15 s (512 k-points) on 16 vCPUs (AMD EPYC).", "r²SCAN single point with band energies (10 atoms, 324 k-points, bands at 162 k-points): 11 s on 16 vCPUs (AMD EPYC).", "Together these used 30 vCPU-minutes."]}}